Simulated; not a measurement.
{"formula": "La2ZnCoO6", "space_group": "R-3", "property": "effective masses", "method": {"name": "r²SCAN+U without spin–orbit coupling or phonons, as the bare bands' conductivity masses, averaged over each edge's carriers at 300 K", "program": "The DFT code and BoltzTraP2 26.3.1", "known_error": "We have no test on magnets, whose masses depend strongly on the functional and the U."}, "notes": ["A carrier's mass is the harmonic mean over directions.", "The distance to the next band is the least at one k-point, among the states within 0.1 eV of the edge.", "The moments are held in their order, which a real crystal may have lost at 300 K. Another order, even of nearly the same energy, can halve or double a heavy mass.", "These masses can depend strongly on the U, and with the same U two codes differed by a quarter in one of our tests. Real carriers in such a crystal may hop as small polarons, which are left out.", "The remaining notes are on the crystal's structure and ground state.", "In our tests on oxides, the gap in r²SCAN with a U missed measured ones by 0.5 eV on average, and was about as often too wide as too narrow.", "r²SCAN+U can choose the wrong magnetic order, or give one to a crystal that really has none."], "structure": {"cell": {"a": 5.52, "c": 13.186}, "sites": [["La", "6c", 0, 0, 0.2506], ["Zn", "3a", 0, 0, 0], ["Co", "3b", 0, 0, 0.5], ["O", "18f", 0.0161, 0.449, 0.2478]], "relaxed_in": "r²SCAN+U (U = 2.3 eV on Co)", "starting_structure": "a calculated one from the Materials Project"}, "values": {"electron_mass_mₑ": 1.4, "electron_masses_by_direction_mₑ": {"in the ab plane": 1.2, "along c": 2.0}, "electron_density_of_states_mass_mₑ": 2.9, "effective_density_of_conduction_states_at_300_K_per_cm3": 1.2e+20, "distance_to_the_next_conduction_band_of_its_spin_eV": 0.28, "hole_mass_mₑ": 1.5, "hole_masses_by_direction_mₑ": {"in the ab plane": 1.8, "along c": 1.2}, "hole_density_of_states_mass_mₑ": 7.5, "effective_density_of_valence_states_at_300_K_per_cm3": 5.2e+20, "distance_to_the_next_valence_band_of_its_spin_eV": 0.02}, "ground_state": {"method": "r²SCAN+U", "program": "dft", "energy_above_hull_meV_per_atom": 0, "magnetic_order": "antiferromagnetic"}, "notes_on_the_results": {"notes": ["The magnetic cell is twice as large as the crystal's primitive cell. That folds the bands, so the next band can be the same one, brought from another wavevector."]}, "run_times": {"this_property": ["r²SCAN+U single point with band energies, 6 runs (20 atoms, 200 k-points, spin-polarised): from 11 s (bands at 1 k-point) to 63 s (bands at 281 k-points) on 16 vCPUs (AMD EPYC), summing to 3.7 min.", "BoltzTraP2, band interpolation and Boltzmann transport (20 atoms, 14 bands, 558 irreducible k-points): 10 s on 4 vCPUs (AMD EPYC).", "Together these used 60 vCPU-minutes."]}}